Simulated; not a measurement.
{"formula": "RbNpSbO6", "space_group": "Imma", "property": "refractive index and optical absorption", "method": {"name": "r²SCAN by independent particles, moved to HSE06's gap, without excitons, local fields, phonons or spin–orbit coupling", "program": "dft", "known_error": "We have no test on magnets, and in our tests on 54 other crystals with direct gaps over 1.2 eV, it missed the refractive index measured below the gap by 3% on average."}, "notes": ["Spin–orbit coupling, which is left out, splits a partly filled f shell, and may change the gap and this spectrum markedly.", "The onsets share the error of HSE06's gap. We have no test on such magnets, and in our tests on four magnetic dioxides of actinides HSE06 missed the measured gap by 0.3 eV on average.", "Coordinates of k are in the reciprocal axes of the conventional cell.", "The remaining notes are on the crystal's structure and ground state.", "A partly filled 5f shell has several states in r²SCAN, and a calculation can end in one that is up to 0.1 eV per atom above the lowest, with another gap and another ranking of the magnetic orders.", "The ground state's moments on neptunium are the spins alone, without the orbital moments that spin–orbit coupling brings. The real moments on neptunium, and their order, may be quite different, or they may vanish.", "r²SCAN puts the filled 5f levels of neptunium too high and the empty ones too low, so the real gap may be much wider than r²SCAN's, as it was by 1.5 to 2 eV in our tests of three dioxides.", "With spin–orbit coupling a gap in r²SCAN is usually too narrow, so it needn't be nearer the real one than the gap without.", "r²SCAN can choose the wrong magnetic order, or give one to a crystal that really has none."], "values": {"refractive_index_at_long_wavelengths": 1.97, "electronic_permittivity": 3.87, "refractive_index_at_589_nm": 2.04, "refractive_index_at_589_nm_by_polarisation": {"along a": 2.03, "along b": 2.06, "along c": 2.02}, "birefringence_at_long_wavelengths": 0.026, "birefringence_at_589_nm": 0.042, "abbe_number": 18, "onset_of_direct_absorption_at_1_per_μm_eV": 3.76, "onset_above_band_gap_eV": 0.8, "onset_of_direct_absorption_at_10_per_μm_eV": 3.96, "direct_absorption_at_589_nm_per_μm": 0, "efficiency_of_an_ideal_solar_cell_0.5_μm_thick_by_direct_absorption_percent": 0.4}, "structure": {"cell": {"a": 7.286, "b": 7.805, "c": 10.691}, "sites": [["Rb", "4e", 0, 0.25, 0.6007], ["Np", "4a", 0, 0, 0], ["Sb", "4c", 0.25, 0.25, 0.25], ["O", "4e", 0, 0.25, 0.3165], ["O", "4e", 0, 0.25, 0.93], ["O", "16j", 0.198, 0.068, 0.1248]], "relaxed_in": "r²SCAN", "starting_structure": "a calculated one from the Alexandria database"}, "ground_state": {"method": "r²SCAN", "program": "dft", "energy_above_hull_meV_per_atom": 0, "magnetic_order": "antiferromagnetic"}, "notes_on_the_results": {"notes": ["Every transition is moved up by 1.25 eV, which makes the least direct gap 2.96 eV, as in HSE06. That is also its band gap.", "The transition across r²SCAN's least direct gap, at the zone-boundary point k = (0, 0, 1), is forbidden or nearly so: its Kane energy 2|p|²/m is under 0.01 eV. No transition at that point up to 3.0 eV higher has a mean Kane energy of 1 eV.", "Direct absorption that is under 1 per μm, but can still matter in a thick piece, begins at the least direct gap of 2.96 eV.", "Some polarisation reaches 1 per μm at 3.70 eV, and at 3.81 eV all of them do, a spread of 0.11 eV. By axis, it is first reached at 3.70 eV along a, 3.78 eV along b and 3.81 eV along c.", "Up to 10 eV, the mean ε₂, smoothed by 0.1 eV, has peaks of 3.1 at 4.8 eV and 3.7 at 7.3 eV.", "Sunlight (AM1.5G) offers 2.1 mA/cm² above the band gap of 2.96 eV, of which a film 500 nm thick on a mirror, with no reflection at its front, absorbs 0.2. With only the radiative loss of a perfect absorber with that gap, a film's efficiency would be 0.4%.", "In a magnet one shift for all transitions is crude, and those within an ion's own shell, which colour many such crystals, are missing. With Np, spin–orbit coupling could lower the edge by anything from almost nothing to about 1.2 eV, and no value from this spectrum is corrected for that. If p, d or f levels of Np and Sb form a band edge, spin–orbit coupling mixes them, which can brighten a weak or forbidden transition, though not one that parity forbids, and can shrink the spread between polarisations. r²SCAN misplaces the f levels of Np, so the transitions from or to them are unreliable."]}, "run_times": {"this_property": ["HSE06 single point with band energies, 2 runs (18 atoms, 3×3×3 k-mesh, spin-polarised): 3.1 min (bands at 7 k-points) and 5.2 min (bands at 6 k-points) on 16 vCPUs (AMD EPYC).", "PBEsol+U single point, 2 runs (18 atoms, 2×2×2 k-mesh, spin-polarised): 18 to 20 s each on 4 vCPUs (Intel Xeon).", "PBEsol+U search for the lowest filling of the orbitals (18 atoms, 2×2×2 k-mesh, spin-polarised, light settings): 17 s on 4 vCPUs (Intel Xeon).", "r²SCAN single point with independent-particle optics, 2 runs (18 atoms, 5×5×5 k-mesh, spin-polarised): 34 s (1 k-point for the optics, 52 empty bands) and 8.2 min (86 empty bands, k·p interpolation between the k-points) on 16 vCPUs (AMD EPYC).", "Together these used 4.6 vCPU-hours."]}}